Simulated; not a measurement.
{"formula": "C6H8O4", "space_group": "P-1", "property": "refractive index and optical absorption", "method": {"name": "r²SCAN+rVV10 by independent particles, moved to HSE06's gap, without excitons, local fields, phonons or spin–orbit coupling", "program": "dft", "known_error": "In our tests on three crystals of molecules or rare-gas atoms the refractive index was 6 to 9% too high, partly because their relaxed cells are denser than the measured ones."}, "notes": ["Local fields, which are strong in a molecule or a molecular ion, would lower the index most along its bonds, and can halve the birefringence, though they hardly changed a carbonate's.", "The onsets rest on HSE06's gap, which is too narrow in such crystals, and leave out excitons, which lower a real edge and so take back much of that error, or reverse it. In our two tests, that gap lay 0.3 and 0.4 eV above the measured edge of absorption.", "Coordinates of k are in the reciprocal axes of the conventional cell.", "The remaining notes are on the crystal's structure and ground state.", "In a crystal of molecules, the gap in r²SCAN+rVV10 was typically 35 to 45% narrower than by G₀W₀ in our tests."], "structure": {"cell": {"a": 3.706, "b": 5.499, "c": 8.214, "alpha": 101.32, "beta": 101.84, "gamma": 102.47}, "sites": [["C", "2i", 0.1003, 0.3026, 0.1797], ["C", "2i", 0.0994, 0.1231, 0.0204], ["C", "2i", 0.3283, 0.7314, 0.3449], ["H", "2i", 0.0441, 0.7376, 0.3577], ["H", "2i", 0.2657, 0.1985, 0.9385], ["H", "2i", 0.4819, 0.683, 0.4568], ["H", "2i", 0.4851, 0.9125, 0.3289], ["O", "2i", 0.0591, 0.7545, 0.7125], ["O", "2i", 0.3018, 0.5414, 0.1908]], "relaxed_in": "r²SCAN+rVV10", "starting_structure": "a measured one from the Crystallography Open Database"}, "values": {"refractive_index_at_long_wavelengths": 1.65, "electronic_permittivity": 2.71, "refractive_index_at_589_nm": 1.67, "refractive_index_at_589_nm_by_polarisation": {"at 37° from a": 1.47, "at 25° from c": 1.68, "at 34° from b": 1.85}, "birefringence_at_long_wavelengths": 0.339, "birefringence_at_589_nm": 0.382, "abbe_number": 31, "onset_of_direct_absorption_at_1_per_μm_eV": 4.64, "onset_above_band_gap_eV": 0.0, "onset_of_direct_absorption_at_10_per_μm_eV": 4.93, "direct_absorption_at_589_nm_per_μm": 0, "efficiency_of_an_ideal_solar_cell_0.5_μm_thick_by_direct_absorption_percent": 0.0}, "ground_state": {"method": "r²SCAN+rVV10", "program": "dft", "energy_above_hull_meV_per_atom": 246, "magnetic_order": "none"}, "notes_on_the_results": {"notes": ["Every transition is moved up by 1.22 eV, which makes the least direct gap 4.64 eV, as in HSE06. That is also its band gap.", "The transition across r²SCAN+rVV10's least direct gap, at the zone-boundary point k = (0, 0.5, −0.5), is weak: its Kane energy 2|p|²/m is 0.52 eV, as a mean over polarisations. The first transition at that point whose mean Kane energy is 1 eV or more lies 0.56 eV higher.", "Some polarisation reaches 1 per μm at 4.64 eV, and at 5.39 eV all of them do, a spread of 0.75 eV. The first polarisation lies at 36° from b and the last at 29° from a, 84° apart.", "Up to 12 eV, the mean ε₂, smoothed by 0.1 eV, has peaks of 3.8 at 5.6 eV, 1.5 at 8.8 eV and 1.6 at 10.1 eV.", "The remaining notes are on the crystal's structure and ground state.", "Its volume ends 8% smaller than in the measured structure from which it began. The calculation leaves out thermal and zero-point expansion.", "Another structure of this formula, a measured one (COD 2016736) in space group P2_1/c, made of separate C₆H₈O₄ molecules whose atoms are bonded differently, lies 78 meV per atom below the crystal."]}, "run_times": {"this_property": ["HSE06 single point with band energies (18 atoms, 40 k-points, bands at 7 k-points): 10 s on 16 vCPUs (AMD EPYC).", "r²SCAN+rVV10 single point with independent-particle optics (18 atoms, 120 k-points, 60-point k-mesh for the optics, 69 bands, k·p interpolation between the k-points): 15 s on 16 vCPUs (AMD EPYC).", "r²SCAN+rVV10 single point with independent-particle optics (18 atoms, 120 k-points, 1 k-point for the optics, 25 empty bands): 11 s on 16 vCPUs (AMD EPYC).", "Together these used 9.6 vCPU-minutes."]}}